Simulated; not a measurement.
{"formula": "YCo3B2", "space_group": "P6/mmm", "property": "sound speeds, the Debye temperature, and rough estimates of the thermal conductivity", "method": {"name": "Christoffel's equation for sound, starting from the crystal as relaxed in BEEF-vdW", "program": "VASP 6.6.1", "run_in": "BEEF-vdW", "by_quantity": ["Debye temperature, longitudinal speed of sound, transverse speed of sound: BEEF-vdW, from the elastic constants"], "in_general": "The elastic constants, from strained cells in the ground state's own method, give the speeds and the Debye temperature. Cahill's model gives the conductivity of a glass, and Slack's formula a rough one for the crystal, with no scattering calculated and the anharmonicity guessed from Poisson's ratio. In our test on 51 measured crystals, with r²SCAN's elastic constants, Slack's was typically off by a factor of 2.6, either way. The ground state's own program gives the stresses. Our own scripts fit the elastic constants to them, and apply the published formulas."}, "structure": {"cell": {"a": 5.014, "c": 3.029}, "sites": [["Y", "1a", 0, 0, 0], ["Co", "3g", 0.5, 0, 0.5], ["B", "2c", "1/3", "2/3", 0]], "relaxed_in": "BEEF-vdW", "starting_structure": "a measured one from the Crystallography Open Database"}, "values": {"longitudinal_sound_speed_of_a_polycrystal_in_km/s": 7.12, "shear_sound_speed_of_a_polycrystal_in_km/s": 4.13, "Debye_mean_of_the_sound_speeds_in_km/s": 4.57, "highest_sound_speed_in_any_direction_in_km/s": 7.27, "lowest_sound_speed_in_any_direction_in_km/s": 3.68, "acoustic_impedance_of_a_polycrystal_in_MRayl": 51.5, "Debye_temperature_from_the_elastic_constants_in_K": 612, "least_lattice_thermal_conductivity_at_300_K_by_Cahill's_model_in_W/(m_K)": 1.36, "lattice_thermal_conductivity_at_300_K_by_Slack's_formula_in_W/(m_K)": null}, "notes_on_the_results": {"notes": ["Sound, from the elastic constants by VASP's BEEF-vdW: in a polycrystal 7.12 km/s lengthwise and 4.13 in shear, from a bulk modulus of 202 GPa, a shear modulus of 123 GPa and a density of 7.23 g/cm³. Its acoustic impedance is 51.5 MRayl.", "The three waves' speeds in km/s are 7.23, 4.44 and 4.22 along a; 6.49, 4.22 and 4.22 along c. Over all directions they range from 3.68 to 7.27.", "Debye temperature: 612 K, from a mean speed of 4.57 km/s, which is over the single crystal's directions and weights the slowest waves most.", "Cahill's model gives 1.36 W/(m K) at 300 K for the conductivity that its lattice would have as a glass, which is roughly the least that it could have.", "In BEEF-vdW it is a metal, whose electrons carry and scatter heat, so Slack's estimate is left out."]}, "run_times": {"this_calculation": ["The learned potential PET-OMat, finite-difference Hessian to precondition DFT's relaxation, 4 runs (6 atoms): 1 to 9 s each on 4 vCPUs (Intel Xeon), summing to 19 s.", "VASP, BEEF-vdW relaxation in a fixed cell for the elastic constants, 4 runs (6 atoms, 4,312 k-points): from 2.0 min (1 step) to 23 min (2 steps) on 16 vCPUs (AMD EPYC), summing to 40 min.", "Together these used 11 vCPU-hours."]}}